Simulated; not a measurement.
{"formula": "YRuB2", "space_group": "Pnma", "property": "relaxed structure and formation energy", "method": {"name": "r²SCAN", "program": "dft", "known_error": "On alloys and other crystals with few anions or none in our tests, it missed measured formation enthalpies by 0.05 eV per atom and volumes by 1.5% on average."}, "notes": ["A learned potential took the relaxation's first steps, and DFT finished it. No distortion of lower symmetry was looked for, except any that an order of spins or orbitals brings, so the crystal may be unstable against one.", "The hull is built from a list of measured and predicted phases of these elements, in the same method. Most of those were relaxed by a learned potential and then loosely by DFT, which in a few left the potential's cell as it was.", "In our tests the cohesive energies of 22 transition metals missed by 0.4 eV per atom on average, and a compound carries its elements' errors in proportion.", "The states at the Fermi level are averaged over about 0.1 eV.", "The formation energy is relative to hcp Y (ferromagnetic in r²SCAN, unlike the real metal; the moments lower it by about 40 meV per atom), hcp Ru and α-rhombohedral B.", "Our list of phases has no other structure of this formula, so none was compared."], "values": {"formation_energy_eV_per_atom": -0.649, "energy_above_hull_meV_per_atom": 2, "cohesive_energy_eV_per_atom": 6.35, "band_gap_eV": 0.0, "states_at_fermi_level_per_eV_per_atom": 0.63, "unenhanced_sommerfeld_coefficient_mJ_per_K2_per_mol_of_atoms": 1.49, "density_g_per_cm3": 7.06, "volume_Å3_per_atom": 12.43, "magnetic_order": "none", "dimensions_of_bonding": 3, "is_polar": false, "nearest_neighbours_Å": {"B–B": 1.75, "Ru–B": 2.23, "Y–B": 2.63}, "neighbours": {"Y": "8 B at 2.63 to 2.97 Å, 7 Ru at 2.93 to 3.45 Å and 4 Y (2 at 3.15 and 2 at 3.37 Å)", "Ru": "6 B (2 at 2.23, 2 at 2.27 and 2 at 2.28 Å), 7 Y at 2.93 to 3.45 Å and 2 Ru at 3.07 Å", "B": "2 B at 1.75 and 1.85 Å (119° apart), 3 Ru (1 at 2.23, 1 at 2.27 and 1 at 2.28 Å) and 4 Y at 2.63 to 2.97 Å"}, "lowest_mixture_of_other_formulas": [{"formula": "Y2RuB6", "space_group": "Pbam", "share_of_atoms": 0.492, "formation_energy_eV_per_atom": -0.732, "structure_is_from": "the Materials Project"}, {"formula": "YRu2B2", "space_group": "Fddd", "share_of_atoms": 0.43, "formation_energy_eV_per_atom": -0.617, "structure_is_by_analogy": true}, {"formula": "Y7Ru3", "space_group": "Pnma", "share_of_atoms": 0.078, "formation_energy_eV_per_atom": -0.326, "structure_is_by_analogy": true}], "energy_above_that_mixture_meV_per_atom": 2}, "measured": ["The measured superconducting critical temperature is about 7.8 K, by magnetic susceptibility, on a polycrystal (Barker et al., arXiv:1508.00486, 2015).", "Measured: band gap 0 eV (LuRuB2 type, a metal, no gap)."], "structure": {"cell": {"a": 5.9, "b": 5.308, "c": 6.353}, "sites": [["Y", "4c", 0.0106, 0.25, 0.1635], ["Ru", "4c", 0.1814, 0.25, 0.682], ["B", "8d", 0.1304, 0.5847, 0.4608]], "relaxed_in": "r²SCAN", "before_relaxation": {"source": "a calculated one from the Materials Project", "space_group": "Pnma", "cell": {"a": 5.924, "b": 5.326, "c": 6.363}, "sites": [["Y", "4c", 0.0112, 0.25, 0.1631], ["Ru", "4c", 0.1813, 0.25, 0.6816], ["B", "8d", 0.1302, 0.5844, 0.4615]]}}, "notes_on_the_results": {"notes": ["The relaxed crystal is itself among the listed phases, one from the Materials Project, and the Materials Project or the COD lists a sample in its space group.", "No lower state came from starting with parallel or opposed spins."]}, "run_times": {"relaxation_and_ground_state": ["r²SCAN single point, 3 runs (16 atoms): from 6 s (160 k-points, light settings) to 19 s (48 k-points, spin-polarised) on 4 vCPUs (AMD EPYC), summing to 32 s.", "r²SCAN single point, 9 runs: from 10 s (16 atoms, 448 k-points) to 50 s (32 atoms, 80 k-points, spin-polarised, light settings) on 16 vCPUs, summing to 4.7 min.", "r²SCAN relaxation (16 atoms, 200 k-points, 8 steps): 30 s on 16 vCPUs (AMD EPYC).", "r²SCAN single point with band energies (16 atoms, 240 k-points, bands at 210 k-points): 18 s on 16 vCPUs (Intel Xeon).", "Together these used 90 vCPU-minutes."]}}